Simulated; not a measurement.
{"formula": "YAgNpS4", "space_group": "Imma", "property": "magnetic ground state among collinear orders", "method": {"name": "r²SCAN+rVV10", "program": "dft", "known_error": "On compounds of Ce, Yb and the actinides in our tests, it told rightly whether a magnet has a net moment or is an antiferromagnet in 29 of 41, and gave moments to 30 of 43 that have no magnetic order."}, "notes": ["The moments are spins alone, and a site's is that within a sphere whose radius is about 0.4 of its atom's shortest bond.", "A label such as S2 counts that element's sites, in the structure's order.", "A partly filled 5f shell has several states in r²SCAN, and a calculation can end in one that is up to 0.1 eV per atom above the lowest, with another gap and another ranking of the magnetic orders.", "The moments on neptunium are the spins alone, without the orbital moment, which opposes the spin and is usually as large or larger. The real moments on neptunium, and their order, may be quite different, or they may vanish.", "r²SCAN puts the filled 5f levels of neptunium too high and the empty ones too low, so the real gap may be much wider than r²SCAN's."], "caution": "Some of these results are doubtful; see the notes after them.", "structure": {"cell": {"a": 7.851, "b": 8.039, "c": 11.134}, "sites": [["Ag", "4e", 0, 0.25, 0.632], ["Y", "4c", 0.25, 0.25, 0.25], ["Np", "4a", 0, 0, 0], ["S", "8h", 0, 0.0153, 0.2403], ["S", "8i", 0.2332, 0.25, 0.0044]], "relaxed_in": "r²SCAN+rVV10", "starting_structure": "a calculated one from the Alexandria database"}, "values": {"magnetic_order": "antiferromagnetic", "kind_of_order_is_decided_in_this_method": true, "net_moment_μB_per_formula_unit": 0.0, "site_moments_μB": {"Np": [2.94, -2.94], "S2": [0.05, -0.05]}, "list_of_orders": [{"order": "the ground state's order (spins opposed in none of the Np–Np pairs at 4.02 Å and all at 6.81 Å)", "energy_meV_per_magnetic_atom": -0.7}, {"order": "spins opposed in none of the Np–Np pairs at 4.02 Å and half at 6.81 Å", "energy_meV_per_magnetic_atom": -0.2}, {"order": "parallel spins", "energy_meV_per_magnetic_atom": 0}, {"order": "spins opposed in half of the Np–Np pairs at 4.02 Å and half at 6.81 Å", "energy_meV_per_magnetic_atom": 1.5}, {"order": "spins opposed in all of the Np–Np pairs at 4.02 Å and none at 6.81 Å", "energy_meV_per_magnetic_atom": 4.3}]}, "ground_state": {"method": "r²SCAN+rVV10", "program": "dft", "energy_above_hull_meV_per_atom": null}, "notes_on_the_results": {"notes": ["By their coarse meshes of k-points, the list's energies can be several meV off.", "Spins are parallel out to 4.02 Å, and opposed in all of the Np–Np pairs at 6.81 Å and in none at 7.85 Å. The spins form alternating (001) layers, 5.6 Å apart.", "This is the lowest state found from nine collinear starts. The list's distances and energies, per Np, are from rougher runs with fewer k-points, on the structure relaxed from parallel spins. With the full k-points, and relaxed only where that promised a gain, this state lies 0.5 meV per Np below parallel spins. Relaxing this order promised next to no gain, so its structure is the one to which the parallel start relaxed. The list leaves out further states.", "The f electrons can settle in several states here, and a plain start needn't reach the lowest. So after a first relaxation and search of the magnetic orders, the DFT code searched for it, on coarse settings and with no symmetry imposed. The r²SCAN+rVV10 structure and order were then found again, starting from that search's orbitals. A lower state may still exist, as in a larger cell. The starts and orders that this record tells of are the second search's. Each search of the orbitals was also tried with a negligible U, of 10⁻⁶ eV, which can change where it ends. The crystal isn't compared with competing phases, since their orbitals weren't searched in that way. The ground state wasn't run with spin–orbit coupling."]}}